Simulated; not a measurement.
{"formula": "ScNiSb", "space_group": "F-43m", "property": "second-order optical susceptibility", "method": {"name": "r²SCAN perturbation theory to third order, for the electrons at low frequency with the ions held", "program": "The DFT code, with our own scripts for the figures over directions", "known_error": "In our tests on CdTe, ZnGeP₂, GaAs and ZnO, whose gaps in r²SCAN are under 1.5 eV, the largest entries were 1.2, 1.2, 1.35 and 3.2 times those measured with infrared light (ZnO's by Zu et al., arXiv:2304.14532), and a smaller entry was far rougher."}, "notes": ["The response has local fields but no excitons, and keeps r²SCAN's own gap, which is about 0.4 eV on its k-mesh, though a mesh can miss the band edges.", "d is half of χ⁽²⁾, in Voigt's notation with x, y and z along a, b and c. Symmetry, and Kleinman's at low frequency, gives the entries that aren't listed, and all change sign in the inverted crystal.", "A powder's d is Kurtz and Perry's root mean square over orientations, which ignores phase matching. The largest d is a size, without its sign.", "A direction in square brackets is a lattice vector's.", "The values leave out spin–orbit coupling."], "caution": "The crystal's structure or ground state is in some doubt; see the notes after the results.", "structure": {"cell": {"a": 6.077}, "sites": [["Sc", "4a", 0, 0, 0], ["Ni", "4c", 0.25, 0.25, 0.25], ["Sb", "4b", 0.5, 0.5, 0.5]], "relaxed_in": "r²SCAN", "starting_structure": "a calculated one from the Materials Project"}, "values": {"powder_d_pm_per_V": 121, "largest_d_with_pump_and_harmonic_polarised_alike_pm_per_V": 166, "light_polarised_for_that_d": "along [111]", "d_pm_per_V": {"d14": -144}, "refractive_index": 4.076, "miller_ratio_pm_per_V": 0.032}, "ground_state": {"method": "r²SCAN", "program": "dft", "energy_above_hull_meV_per_atom": 0, "magnetic_order": "none"}, "notes_on_the_results": {"notes": ["Miller's ratio is the powder's d over the cube of the mean linear susceptibility. The run bounds its own numerical error at 0.05 pm/V in an entry of d.", "The remaining notes are on the crystal's structure and ground state.", "Without spin–orbit coupling, a narrow gap in r²SCAN of a compound of Sb, Te, Hg or Tl can be too wide as well as too narrow."]}, "run_times": {"this_property": ["r²SCAN DFPT Raman tensors and χ⁽²⁾ with their ground state (3 atoms, 6×6×6 k-mesh, 8×8×8 k-mesh for the density and further k-points of its own for the field's response): 28 s on 16 vCPUs (AMD EPYC)."]}}